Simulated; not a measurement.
{"formula": "GaAl4P5", "space_group": "Imm2", "property": "point defect", "of": {"defect": "Cr on Ga's site"}, "method": {"name": "HSE06 supercell at one k-point, with the atoms held where r²SCAN left them after a search in PBEsol, and corrected for its size", "program": "VASP 6.6.1, with our DFT code for the band gap and the permittivities, and pydefect 0.10.1 for the correction", "known_error": "Twelve levels of V to Ni in five semiconductors, none an oxide or halide, lay 0.2 eV too near the valence band on average and up to 0.75."}, "notes": ["Where Cr has a partly filled d or f shell, its levels are less sure, since its structures and spins are r²SCAN's, and a hybrid too can misplace such a shell.", "Only the nearest neighbours are listed, so longer bonds may be left out.", "The remaining notes are on the crystal's structure and ground state.", "The gap in r²SCAN is typically 20 to 30% too narrow, by our tests."], "values": {"host_band_gap_eV": 2.27, "stable_charges": [1, 0, -1], "transition_levels": [{"charges": "+1/0", "above_valence_band_eV": 0.53, "below_conduction_band_eV": 1.74}, {"charges": "0/-1", "above_valence_band_eV": 1.29, "below_conduction_band_eV": 0.99}]}, "structure": {"cell": {"a": 3.873, "b": 19.354, "c": 5.471}, "sites": [["Ga", "2a", 0, 0, 0], ["Al", "4d", 0, 0.1998, 0.0002], ["Al", "4d", 0, 0.4002, 0], ["P", "2b", 0, 0.5, 0.7497], ["P", "4d", 0, 0.0999, 0.7497], ["P", "4d", 0, 0.3, 0.7502]], "relaxed_in": "r²SCAN", "starting_structure": "a guess, made by putting other elements into another crystal's structure, and relaxing or resizing it with learned potentials"}, "ground_state": {"method": "r²SCAN", "program": "our DFT code", "energy_above_hull_meV_per_atom": 2, "magnetic_order": "none"}, "notes_on_the_results": {"notes": ["Charges from +3 to −3 were calculated, in a supercell of 50 atoms whose images lie 9.5 Å apart. There, at one mean-value k-point, away from Γ, VASP relaxed 33 defect structures with PBEsol, and then, with r²SCAN, the best at each charge that the defect held. A relaxation stops, often at its first step in the second functional, once it is predicted to gain under 4 meV more in the first or 8 meV in the second, and that gain is counted. One that runs out of steps may have up to 50 meV left. The size correction (after Kumagai and Oba) uses a static permittivity of 9.9.", "VASP then ran HSE06 on four of the defect's structures and on the perfect cell, with the atoms held. Those are the states that were stable in r²SCAN or might become so, and the hybrid hasn't tested any other charge. The valence-band top is the perfect cell's highest level, moved by r²SCAN's step from its k-point to the true top, and the gap of 2.3 eV is HSE06's by our DFT code.", "As the Fermi level rises through the gap, the defect's charge goes from +1 to 0, then −1. (+1/0) lies 0.53 eV above the valence-band top and 1.74 eV below the conduction-band bottom. (0/−1) lies 1.29 eV above the valence-band top and 0.99 eV below the conduction-band bottom.", "Counting from the valence-band top, the study from r²SCAN's energies, in the same gap, has (+1/0) at 0.85 eV; (0/−1) at 1.58 eV.", "At a charge of +1, with two unpaired electrons and 80% of the atoms' spin on one Cr, it has 4 P at 2.32 Å, where Ga had 4 P at 2.37 Å. At a charge of 0, with three unpaired electrons and 88% of the atoms' spin on one Cr, it has 4 P at 2.37 Å, where Ga had 4 P at 2.37 Å. At a charge of −1, with four unpaired electrons and 93% of the atoms' spin on one Cr, it has 4 P at 2.40 Å, where Ga had 4 P at 2.37 Å."]}, "run_times": {"this_property": ["Our DFT code, r²SCAN single point (10 atoms, 48 k-points): 7 s on 4 vCPUs (AMD EPYC).", "Our DFT code, HSE06 single point with band energies (10 atoms, 64 k-points, bands at 2 k-points): 63 s on 16 vCPUs (AMD EPYC).", "Our DFT code, r²SCAN single point with band energies (10 atoms, 144 k-points, bands at 4 k-points): 11 s on 4 vCPUs (AMD EPYC).", "Our DFT code, r²SCAN DFPT Γ-point phonons, permittivity and Born charges with their ground state (10 atoms, 80 k-points, further k-points of its own for the field's response): 35 s on 16 vCPUs (AMD EPYC).", "pydefect, finite-size charge corrections, 38 runs: 2 to 4 s each on 4 vCPUs, summing to 82 s.", "Its runs, timed or not, include those on the perfect crystal, and the semilocal search for the defect's structures."]}}